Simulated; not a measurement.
{"series": "Adatoms on bare TiC(100)", "what_changes": "the adatom", "about": "These values are gathered from the members' own records, and the series may have further members that aren't given here. A pair of members is compared in the methods that have both. The methods disagree on it if two put it in opposite orders, each by more than any stated margin, and it's otherwise too close to tell if one is within that margin. Signs are counted likewise. A percentage is null where the mean size is within the margin. Agreement between methods doesn't show that they're right.", "quantities": [{"quantity": "barrier for hopping, in the easiest direction, in eV", "methods_and_checks": ["Plane-wave PAW in the DFT code. Sites and paths were searched on a learned potential that was corrected to each member's first method, and were converged in every semilocal one, while any hybrid's values are single points. A barrier for hopping is the highest saddle on the lowest route that was found from the adatom's lowest site to a copy of it, less that site's energy. On flat faces, mostly of metals, r²SCAN+rVV10's barriers have a median error of 26% against 87 measurements, which misses our mark of 20%. Only 9 of them weren't on metals."], "members": [{"member": "H", "r²SCAN+rVV10": 1.073, "rev-vdW-DF2": 0.974, "RPBE": 0.993}, {"member": "B", "r²SCAN+rVV10": 1.471, "rev-vdW-DF2": 1.432, "RPBE": 1.496}, {"member": "C", "r²SCAN+rVV10": 1.333, "rev-vdW-DF2": 1.219, "RPBE": 1.247}, {"member": "N", "r²SCAN+rVV10": 0.784, "rev-vdW-DF2": 0.726, "RPBE": 0.83}, {"member": "O", "r²SCAN+rVV10": 1.448, "rev-vdW-DF2": 1.323, "RPBE": 1.372}, {"member": "Na", "r²SCAN+rVV10": 0.047, "rev-vdW-DF2": 0.053, "RPBE": 0.043}, {"member": "Mg", "r²SCAN+rVV10": 0.261, "rev-vdW-DF2": 0.221, "RPBE": 0.204}, {"member": "Al", "r²SCAN+rVV10": 0.527, "rev-vdW-DF2": 0.445, "RPBE": 0.414}, {"member": "Si", "r²SCAN+rVV10": 0.252, "rev-vdW-DF2": 0.245, "RPBE": 0.184}, {"member": "S", "r²SCAN+rVV10": 0.822, "rev-vdW-DF2": 0.701, "RPBE": 0.647}, {"member": "Cl", "r²SCAN+rVV10": 0.229, "rev-vdW-DF2": 0.184, "RPBE": 0.283}, {"member": "Ti", "r²SCAN+rVV10": 0.446, "rev-vdW-DF2": 0.453, "RPBE": 0.481}, {"member": "V", "note": "Its own record lists a doubt.", "r²SCAN+rVV10": 0.16, "rev-vdW-DF2": 0.492, "RPBE": 0.394}, {"member": "Cr", "r²SCAN+rVV10": 0.188, "rev-vdW-DF2": 0.144, "RPBE": 0.157}, {"member": "Mn", "note": "Its own record lists a doubt.", "r²SCAN+rVV10": 0.271, "rev-vdW-DF2": 0.194, "RPBE": 0.186}, {"member": "Fe", "r²SCAN+rVV10": 0.19, "rev-vdW-DF2": 0.284, "RPBE": 0.25}, {"member": "Co", "r²SCAN+rVV10": 0.118, "rev-vdW-DF2": 0.258, "RPBE": 0.233}, {"member": "Ni", "note": "Its own record lists a doubt.", "r²SCAN+rVV10": 0.156, "rev-vdW-DF2": 0.104, "RPBE": 0.107}, {"member": "Cu", "r²SCAN+rVV10": 0.197, "rev-vdW-DF2": 0.224, "RPBE": 0.238}, {"member": "Zn", "note": "Its own record lists a doubt.", "r²SCAN+rVV10": 0.064, "rev-vdW-DF2": 0.089, "RPBE": 0.04}, {"member": "Ga", "r²SCAN+rVV10": 0.378, "rev-vdW-DF2": 0.288, "RPBE": 0.294}, {"member": "Ge", "r²SCAN+rVV10": 0.136, "rev-vdW-DF2": 0.139, "RPBE": 0.113}, {"member": "Y", "r²SCAN+rVV10": 0.222, "rev-vdW-DF2": 0.248, "RPBE": 0.238}, {"member": "Zr", "r²SCAN+rVV10": 0.52, "rev-vdW-DF2": 0.534, "RPBE": 0.571}, {"member": "Nb", "r²SCAN+rVV10": 0.824, "rev-vdW-DF2": 0.873, "RPBE": 0.958}, {"member": "Mo", "r²SCAN+rVV10": 1.039, "rev-vdW-DF2": 0.997, "RPBE": 1.069}, {"member": "Ru", "r²SCAN+rVV10": 0.452, "rev-vdW-DF2": 0.465, "RPBE": 0.465}, {"member": "Rh", "r²SCAN+rVV10": 0.293, "rev-vdW-DF2": 0.213, "RPBE": 0.223}, {"member": "Pd", "r²SCAN+rVV10": 0.253, "rev-vdW-DF2": 0.244, "RPBE": 0.269}, {"member": "Ag", "r²SCAN+rVV10": 0.198, "rev-vdW-DF2": 0.211, "RPBE": 0.226}, {"member": "In", "r²SCAN+rVV10": 0.182, "rev-vdW-DF2": 0.139, "RPBE": 0.147}, {"member": "Sn", "r²SCAN+rVV10": 0.072, "rev-vdW-DF2": 0.068, "RPBE": 0.08}, {"member": "Sb", "r²SCAN+rVV10": 0.221, "rev-vdW-DF2": 0.192, "RPBE": 0.225}, {"member": "Hf", "r²SCAN+rVV10": 0.632, "rev-vdW-DF2": 0.542, "RPBE": 0.608}, {"member": "Ta", "r²SCAN+rVV10": 1.045, "rev-vdW-DF2": 1.037, "RPBE": 1.095}, {"member": "W", "r²SCAN+rVV10": 1.272, "rev-vdW-DF2": 1.206, "RPBE": 1.298}, {"member": "Re", "r²SCAN+rVV10": 0.981, "rev-vdW-DF2": 0.998, "RPBE": 1.059}, {"member": "Os", "r²SCAN+rVV10": 0.666, "rev-vdW-DF2": 0.575, "RPBE": 0.676}, {"member": "Ir", "r²SCAN+rVV10": 0.364, "rev-vdW-DF2": 0.276, "RPBE": 0.312}, {"member": "Pt", "r²SCAN+rVV10": 0.461, "rev-vdW-DF2": 0.397, "RPBE": 0.411}, {"member": "Au", "r²SCAN+rVV10": 0.419, "rev-vdW-DF2": 0.357, "RPBE": 0.374}, {"member": "Bi", "r²SCAN+rVV10": 0.217, "rev-vdW-DF2": 0.175, "RPBE": 0.202}], "agreement": {"margin": 0.02, "all methods": {"on_each_member's_sign": {"agree": 42, "disagree": 0}, "on_each_pair's_order": {"agree": 725, "disagree": 74, "too_close_to_tell": 62}}, "rev-vdW-DF2 against r²SCAN+rVV10": {"on_each_member's_sign": {"agree": 42, "disagree": 0}, "on_each_pair's_order": {"agree": 742, "disagree": 54, "too_close_to_tell": 65}, "mean_difference": -0.0225, "mean_absolute_difference_as_percent_of_the_mean_size": 11.9, "mean_absolute_difference_in_changes_between_members_as_percent_of_their_mean_size": 17.8}, "RPBE against r²SCAN+rVV10": {"on_each_member's_sign": {"agree": 42, "disagree": 0}, "on_each_pair's_order": {"agree": 744, "disagree": 54, "too_close_to_tell": 63}, "mean_difference": -0.0041, "mean_absolute_difference_as_percent_of_the_mean_size": 11.1, "mean_absolute_difference_in_changes_between_members_as_percent_of_their_mean_size": 18.0}}}, {"quantity": "adsorption energy, in eV", "methods_and_checks": ["Plane-wave PAW in the DFT code. Sites and paths were searched on a learned potential that was corrected to each member's first method, and were converged in every semilocal one, while any hybrid's values are single points. An adsorption energy is from the clean slab and the free atom, and is negative where the atom binds. Against 26 measured adsorption energies of metal atoms, nearly all on metals, r²SCAN+rVV10's median error is 26% (0.53 eV; always guessing the measured median gives 15%), and it binds too strongly in 21. That misses our mark of 10%."], "members": [{"member": "H", "r²SCAN+rVV10": -2.872, "rev-vdW-DF2": -2.884, "RPBE": -2.618}, {"member": "B", "r²SCAN+rVV10": -5.592, "rev-vdW-DF2": -5.491, "RPBE": -5.155}, {"member": "C", "r²SCAN+rVV10": -6.719, "rev-vdW-DF2": -6.831, "RPBE": -6.411}, {"member": "N", "r²SCAN+rVV10": -5.091, "rev-vdW-DF2": -5.474, "RPBE": -5.104}, {"member": "O", "r²SCAN+rVV10": -5.339, "rev-vdW-DF2": -5.628, "RPBE": -4.983}, {"member": "Na", "r²SCAN+rVV10": -1.704, "rev-vdW-DF2": -1.577, "RPBE": -1.271}, {"member": "Mg", "r²SCAN+rVV10": -1.178, "rev-vdW-DF2": -0.862, "RPBE": -0.512}, {"member": "Al", "r²SCAN+rVV10": -2.902, "rev-vdW-DF2": -2.8, "RPBE": -2.33}, {"member": "Si", "r²SCAN+rVV10": -4.045, "rev-vdW-DF2": -4.048, "RPBE": -3.439}, {"member": "S", "r²SCAN+rVV10": -4.509, "rev-vdW-DF2": -4.469, "RPBE": -3.783}, {"member": "Cl", "r²SCAN+rVV10": -2.716, "rev-vdW-DF2": -2.704, "RPBE": -2.314}, {"member": "Ti", "r²SCAN+rVV10": -3.756, "rev-vdW-DF2": -4.199, "RPBE": -3.561}, {"member": "V", "note": "Its own record lists a doubt.", "r²SCAN+rVV10": -2.922, "rev-vdW-DF2": -3.652, "RPBE": -2.891}, {"member": "Cr", "r²SCAN+rVV10": -2.01, "rev-vdW-DF2": -2.145, "RPBE": -1.599}, {"member": "Mn", "note": "Its own record lists a doubt.", "r²SCAN+rVV10": -1.994, "rev-vdW-DF2": -2.134, "RPBE": -1.556}, {"member": "Fe", "r²SCAN+rVV10": -3.02, "rev-vdW-DF2": -3.31, "RPBE": -2.596}, {"member": "Co", "r²SCAN+rVV10": -2.942, "rev-vdW-DF2": -3.388, "RPBE": -2.578}, {"member": "Ni", "note": "Its own record lists a doubt.", "r²SCAN+rVV10": -3.224, "rev-vdW-DF2": -3.563, "RPBE": -2.819}, {"member": "Cu", "r²SCAN+rVV10": -2.616, "rev-vdW-DF2": -2.365, "RPBE": -1.83}, {"member": "Zn", "note": "Its own record lists a doubt.", "r²SCAN+rVV10": -0.424, "rev-vdW-DF2": -0.345, "RPBE": -0.045}, {"member": "Ga", "r²SCAN+rVV10": -2.578, "rev-vdW-DF2": -2.463, "RPBE": -1.965}, {"member": "Ge", "r²SCAN+rVV10": -3.446, "rev-vdW-DF2": -3.445, "RPBE": -2.762}, {"member": "Y", "r²SCAN+rVV10": -3.744, "rev-vdW-DF2": -3.736, "RPBE": -3.06}, {"member": "Zr", "r²SCAN+rVV10": -4.61, "rev-vdW-DF2": -4.989, "RPBE": -4.239}, {"member": "Nb", "r²SCAN+rVV10": -4.439, "rev-vdW-DF2": -5.149, "RPBE": -4.209}, {"member": "Mo", "r²SCAN+rVV10": -3.213, "rev-vdW-DF2": -4.151, "RPBE": -3.107}, {"member": "Ru", "r²SCAN+rVV10": -4.234, "rev-vdW-DF2": -4.746, "RPBE": -3.734}, {"member": "Rh", "r²SCAN+rVV10": -4.131, "rev-vdW-DF2": -4.601, "RPBE": -3.634}, {"member": "Pd", "r²SCAN+rVV10": -3.519, "rev-vdW-DF2": -3.3, "RPBE": -2.542}, {"member": "Ag", "r²SCAN+rVV10": -1.813, "rev-vdW-DF2": -1.648, "RPBE": -1.048}, {"member": "In", "r²SCAN+rVV10": -2.315, "rev-vdW-DF2": -2.236, "RPBE": -1.686}, {"member": "Sn", "r²SCAN+rVV10": -2.876, "rev-vdW-DF2": -2.897, "RPBE": -2.185}, {"member": "Sb", "r²SCAN+rVV10": -2.711, "rev-vdW-DF2": -2.876, "RPBE": -2.069}, {"member": "Hf", "r²SCAN+rVV10": -4.806, "rev-vdW-DF2": -4.787, "RPBE": -4.052}, {"member": "Ta", "r²SCAN+rVV10": -5.586, "rev-vdW-DF2": -5.794, "RPBE": -4.955}, {"member": "W", "r²SCAN+rVV10": -4.917, "rev-vdW-DF2": -5.611, "RPBE": -4.525}, {"member": "Re", "r²SCAN+rVV10": -4.511, "rev-vdW-DF2": -4.892, "RPBE": -3.913}, {"member": "Os", "r²SCAN+rVV10": -5.147, "rev-vdW-DF2": -5.457, "RPBE": -4.47}, {"member": "Ir", "r²SCAN+rVV10": -5.036, "rev-vdW-DF2": -5.41, "RPBE": -4.374}, {"member": "Pt", "r²SCAN+rVV10": -4.847, "rev-vdW-DF2": -4.834, "RPBE": -3.934}, {"member": "Au", "r²SCAN+rVV10": -2.44, "rev-vdW-DF2": -2.271, "RPBE": -1.556}, {"member": "Bi", "r²SCAN+rVV10": -2.273, "rev-vdW-DF2": -2.552, "RPBE": -1.707}], "agreement": {"margin": 0.02, "all methods": {"on_each_member's_sign": {"agree": 42, "disagree": 0}, "on_each_pair's_order": {"agree": 796, "disagree": 53, "too_close_to_tell": 12}}, "rev-vdW-DF2 against r²SCAN+rVV10": {"on_each_member's_sign": {"agree": 42, "disagree": 0}, "on_each_pair's_order": {"agree": 809, "disagree": 38, "too_close_to_tell": 14}, "mean_difference": -0.165, "mean_absolute_difference_as_percent_of_the_mean_size": 7.1, "mean_absolute_difference_in_changes_between_members_as_percent_of_their_mean_size": 21.6}, "RPBE against r²SCAN+rVV10": {"on_each_member's_sign": {"agree": 42, "disagree": 0}, "on_each_pair's_order": {"agree": 812, "disagree": 37, "too_close_to_tell": 12}, "mean_difference": 0.515, "mean_absolute_difference_as_percent_of_the_mean_size": 14.6, "mean_absolute_difference_in_changes_between_members_as_percent_of_their_mean_size": 16.6}}}]}